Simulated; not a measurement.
{"property": "capture of carriers at a defect's level", "host": "wurtzite GaN", "formula": "GaN", "space_group": "P6_3mc", "defect": "In on a site of Ga next to an interstitial F", "symbol": "In_Ga–F_i", "level": "(+1/0)", "method": "Every value is calculated by DFT, and not measured, in our plane-wave PAW DFT code. Each is under its method's name: the screened hybrid HSE06; DD-r²SCAN, which is r²SCAN with a share of 1/ε∞ = 0.184 of unscreened exact exchange; the middle-range hybrid HISS; or plain r²SCAN, whose gap is too narrow. The cell has 156 sites, on r²SCAN's lattice, with one mean-value k-point and smooth cutoffs centred on 510 eV (HSE06 and HISS) and 570 eV (DD-r²SCAN and r²SCAN). Each charge's start came from a search of many sites, shapes and spins in r²SCAN and HSE06, on an earlier build. HSE06 relaxed those starts. To find two states that a downhill path joins, one charge's structure is then given the other charge and relaxed. Each method relaxed both states at those spins, and followed each along the line through the minima, with closed shells kept unpolarised. Lower electronic states were searched for at both minima's structures, and not at the other points. The points take a looser SCF tolerance than the default, which moved a test's energy by under 0.2 meV. Where the carrier leaves its orbital on the defect, the difference of the two curves is extended as a straight line. Levels have Kumagai and Oba's correction (Phys. Rev. B 89, 195205), and count from that method's own band edges. The ions beyond the cell are added, as a second vibration that a point charge displaces, to the relaxation energies, Huang–Rhys factors, light, barriers and cross-sections. Cross-sections follow Alkauskas, Yan and Van de Walle (Phys. Rev. B 90, 075202), on each method's anharmonic curves. All take HSE06's electron–phonon coupling with the bands within 26 meV of the edge, uncorrected for the cell's charge, and a point charge's Sommerfeld factor at HSE06's harmonic mean mass. That analysis is by our own code. There is no spin–orbit coupling, dispersion term, vibrational entropy or narrowing of the gap by vibrations.", "lab_check": {"result": "This kind missed most of the marks that were set before it was compared with measurements. Only its levels passed. The figures are HSE06's, mostly for Si, Ge and GaN, and no gate oxide or silicon nitride was checked.", "levels": "Passed in HSE06 and DD-r²SCAN, and missed in the other two. 55 of 57 were found, and missed by 0.13 eV on average (10% of the gap), and by up to 0.67. DD-r²SCAN's missed by 0.13, HISS's by 0.18 and r²SCAN's by 0.28. Differences within a host missed by 0.14 eV, which is 90% of their mean size, though those over 0.2 eV had the right sign in 93% of pairs. The only three in oxides (Ga₂O₃ and ZnO) were all about 0.4 eV too shallow (34 to 71% of their depth). HSE06's gaps of GaN and AlN are 8% too narrow, and the other hybrids' 5 to 16% too wide. Oxides' gaps may be further off.", "relaxation_energies": "Missed. 20 were too large by 0.17 eV on average (53% of the measured mean), as an offset and not a factor, and the other hybrids' were larger still. In GaN about 0.07 eV of that comes from how the measured ones are defined. Changes within a host were good to 28%, and those over 0.1 eV had the right sign in 96% of pairs. Ten phonon energies were 37% too low, largely as they leave out the ions beyond the cell.", "light": "Missed. All 16 energies were too low, by 0.45 eV on average (17%; DD-r²SCAN's missed by 12% and HISS's by 11%) and by up to 1.3 in ZnO, though changes over 0.2 eV within a host all had the right sign. Ten widths in GaN were within 11% on average, but their order was unreliable.", "cross_sections": "Missed badly. 30 of 44 got a value. The 16 that release under three times their relaxation energy were off by a median factor of 10, and by up to 10⁵. The other 14 were off by a median factor of about 6,000, and by up to 10¹⁰ or more, nearly all too low, as were all 7 at attractive centres.", "barriers": "Missed. The cross-sections' own had a value for only 11, which missed by 0.02 eV on average, or as much as their size. Of the 16 classical barriers on the curves, 8 were under 0.1 eV, and the rest were 0.12 to 2.3 eV. So a high barrier or a small cross-section here doesn't show that the real capture is slow."}, "known_error": "A random sample, of 69 levels of 25 defects, was repeated in HSE06 in a cell about twice as large, at one k-point. In gaps over 2 eV the levels moved by 0.3% of the gap on average, the relaxation energies by 1.5% of their mean and the barriers by 5% of theirs. In narrower gaps those were 1.3%, 7% and 27%, the last mostly in a few cases. Cross-sections typically moved under twofold, but at worst by over 10⁵ (in Ge). By the later, fuller set of those repeats, about one in nine distances between the minima, and one in seven Huang–Rhys factors, moved by 10% or more. Searching 26 crossings in all coordinates changed their barriers by about 20% of their mean, and lowered 5 by over 0.1 eV. In a small cell, VASP's HSE06 repeated 172 sums of the two relaxation energies to 0.3% of their mean in the wider gaps, and to 0.5% in the narrower. In one more it ended in another electronic state, and was 55% higher. A barrier that rests on an extended curve is rough. Searching 61 defects again, with three times the random moves, found a lower state at 7 of their 183 stable charges (4%).", "definitions": "Q is the mass-weighted distance along the straight line from the higher charge's minimum (x = 0) to the lower's (x = 1). A charge's relaxation energy is its energy at the other's structure above its own minimum. Its phonon energy is from the cell's curvature along Q about that minimum, and its Huang–Rhys factor counts the phonons in its relaxation. A barrier on the curves is the least classical energy at which the two states meet, with the carrier at its band's edge. Tunnelling or a crossing off the line can make a real activation energy far lower, and a repulsive centre's field adds to it. Marcus's is (released − λ)²/4λ, for the mean relaxation energy λ, where the two are within twofold. A capture is inverted if it releases more than the final charge's relaxation energy. Light's energies are vertical ones, between the level and that band's edge. They're given where they lie in the gap and both charges keep the carrier on the defect, and don't show that it glows. A width is at half height, for a Gaussian. It takes one vibration along the line for all those in the cell, and so is narrower than they would give wherever soft and stiff ones both take part. A cross-section is for direct capture by many phonons alone, into one final structure, and is the coefficient over √(3kT/m), with the density-of-states mass. It leaves out capture through excited or hydrogen-like states, other vibrations, Auger capture and light, so a real one can be far larger. The carrier is taken to be in its band, though many oxides trap holes by themselves. A host's atom between the sites, with an empty site beside it, has sometimes just swung aside by about 1 Å, with its bonds whole. A small v is a vacancy.", "notes_with_values_in_HSE06_unless_they_name_another_method": ["Some of these results are doubtful; see the notes after them."], "band_gap_eV": {"HSE06": 3.21, "DD-r²SCAN": 3.69, "HISS": 4.06, "r²SCAN": 2.36}, "level_above_valence_band_eV": {"HSE06": 0.71, "DD-r²SCAN": 0.67, "HISS": 0.97, "r²SCAN": -0.03}, "distance_between_the_minima_u½Å": {"HSE06": 6.08, "DD-r²SCAN": 5.97, "HISS": 5.84, "r²SCAN": 5.86}, "longest_move_of_an_atom_Å": {"HSE06": 1.24, "DD-r²SCAN": 1.22, "HISS": 1.2, "r²SCAN": 1.18}, "part_of_each_relaxation_energy_from_ions_beyond_the_cell_eV": 0.14, "states": [{"charge": 1, "net_spin_μB": 0, "structure_in_HSE06": "One F lies 0.94 Å from a 4-fold site of N, with 1 N at 1.48 Å and 1 Ga at 1.90 Å. One In lies on a 4-fold site of Ga, with 4 N at 2.11 to 2.14 Å and 1 F at 2.58 Å. Those two atoms are 2.58 Å apart. Of the host's other atoms, these have drawn apart: N–Ga from 1.95 to 3.25 Å.", "relaxation_is_a_rough_one_from_an_extended_curve_in": "HSE06 and DD-r²SCAN", "relaxation_energy_eV": {"HSE06": 1.7, "DD-r²SCAN": 1.61, "HISS": 2.1, "r²SCAN": 0.85}, "phonon_energy_meV": {"HSE06": 25, "DD-r²SCAN": 25, "HISS": 27, "r²SCAN": 24}, "Huang_Rhys_factor": {"HSE06": 63.0, "DD-r²SCAN": 59.0, "HISS": 73.0, "r²SCAN": 31.0}}, {"charge": 0, "net_spin_μB": 1, "structure_in_HSE06": "One F lies between the sites, with 3 Ga at 1.85 to 2.34 Å and 2 N at 2.19 to 2.41 Å. One In lies on a 4-fold site of Ga, with 4 N at 2.12 to 2.14 Å and 1 F at 2.47 Å. Those two atoms are 2.47 Å apart. Of the host's other atoms, these have drawn apart: N–Ga from 1.95 to 3.08 Å.", "relaxation_is_a_rough_one_from_an_extended_curve_in": "HSE06, DD-r²SCAN, HISS and r²SCAN", "relaxation_energy_eV": {"HSE06": 3.55, "DD-r²SCAN": 3.51, "HISS": 3.85, "r²SCAN": 2.93}, "phonon_energy_meV": {"HSE06": 32, "DD-r²SCAN": 33, "HISS": 34, "r²SCAN": 31}, "Huang_Rhys_factor": {"HSE06": 110.0, "DD-r²SCAN": 100.0, "HISS": 110.0, "r²SCAN": 91.0}}], "electron_capture": {"reaction": "In_Ga–F_i(+1) + e⁻ → In_Ga–F_i(0)", "centre": "attractive", "energy_released_eV": {"HSE06": 2.5, "DD-r²SCAN": 3.02, "HISS": 3.08, "r²SCAN": 2.4}, "barrier_rests_on_an_extended_curve_in": "HSE06", "barrier_on_the_curves_eV": {"HSE06": 0.09, "DD-r²SCAN": 0.02, "HISS": 0.05, "r²SCAN": 0.04}, "Marcus's_barrier_eV": {"HISS": 0.0}, "no_cross_section": "No usable electron–phonon coupling was obtained."}, "hole_capture": {"reaction": "In_Ga–F_i(0) + h⁺ → In_Ga–F_i(+1)", "centre": "neutral", "energy_released_eV": {"HSE06": 0.71, "DD-r²SCAN": 0.67, "HISS": 0.97, "r²SCAN": -0.03}, "Marcus's_barrier_eV": {"HISS": 0.34}, "no_cross_section": "No usable electron–phonon coupling was obtained."}, "agreement_between_methods": {"the_level_lies": {"in the gap's lower half": "HSE06, DD-r²SCAN and HISS", "outside the gap": "r²SCAN"}, "the_lower_barrier_on_the_curves_is": {"the electron's": "HSE06, DD-r²SCAN, HISS and r²SCAN"}, "the_electron's_capture_is": {"not inverted": "HSE06, DD-r²SCAN, HISS and r²SCAN"}, "the_hole's_capture_is": {"not inverted": "HSE06, DD-r²SCAN, HISS and r²SCAN"}, "range_of_λ_among_the_hybrids_as_percent_of_its_mean": 15}, "atoms_in_HSE06": {"orbital_that_takes_the_carrier": "By Löwdin's projections at x = 0.5 and one k-point, which can make like atoms differ, it has 64% on N1 (mostly p) and 17% on F1 (mostly p), and 2% on the half of the atoms that is furthest from the defect.", "bonds_and_near_distances_that_change_most_Å_from_+1_to_0": ["N1–F1 1.476 → 2.186", "Ga3–F1 2.556 → 2.007", "F1–In1 2.576 → 2.467", "N1–Ga2 2.005 → 1.903", "Ga4–N1 1.999 → 1.914", "N6–Ga5 1.966 → 1.912"], "columns": "atom | place at x = 0, in Å from the defect's middle | move to x = 1, in Å | moments at x = 0 and 1, in μB | Bader charges likewise", "nearest_atoms": ["F1 | -0.22 0.19 -1.25 | -0.73 -0.94 0.36 | 0.00 0.07 | -0.57 -0.82", "In1 | 0.22 -0.19 1.25 | -0.02 -0.03 -0.03 | 0.00 0.00 | 1.64 1.64", "N1 | 0.77 -0.51 -2.09 | 0.04 0.05 -0.06 | 0.00 0.73 | -0.80 -1.23", "Ga1 | -1.92 1.03 -1.12 | 0.16 -0.13 -0.02 | 0.00 0.01 | 1.72 1.74", "N2 | 0.28 -2.20 0.59 | 0.05 -0.06 0.04 | 0.00 0.00 | -1.66 -1.65", "N3 | 1.99 0.75 0.59 | -0.02 0.01 0.02 | 0.00 0.00 | -1.66 -1.67", "N4 | 0.26 -0.22 3.37 | 0.00 0.00 -0.01 | 0.00 0.00 | -1.66 -1.67", "N5 | -1.57 0.84 0.72 | 0.02 0.07 0.03 | 0.00 0.00 | -1.65 -1.65", "Ga2 | 2.15 0.72 -1.31 | -0.12 0.01 0.01 | 0.00 0.03 | 1.71 1.69", "Ga3 | 0.36 -2.30 -1.31 | -0.01 0.08 -0.01 | 0.00 0.01 | 1.70 1.77", "Ga4 | 0.33 -0.26 -4.03 | 0.00 0.01 0.03 | 0.00 0.03 | 1.69 1.69", "N6 | -3.04 -0.22 -1.94 | -0.06 0.03 -0.04 | 0.00 0.00 | -1.68 -1.68", "N7 | 3.62 -0.27 -1.97 | -0.05 0.03 0.02 | 0.00 0.04 | -1.69 -1.68", "Ga5 | -4.66 0.70 -1.29 | 0.01 0.02 -0.01 | 0.00 0.00 | 1.67 1.68"]}, "curves_in_HSE06": {"columns": "x | Q in u½Å | the cell's energy in eV above its own minimum, of In_Ga–F_i(+1) | of In_Ga–F_i(0). Brackets mark a point that the curve leaves out, as one charge's electrons are changing their state there or before it, and a dash one that wasn't obtained.", "points": ["-0.86 | -5.26 | 2.653 | (4.916)", "-0.69 | -4.19 | 1.495 | (4.358)", "-0.46 | -2.79 | 0.579 | (3.499)", "-0.22 | -1.32 | 0.125 | (3.057)", "0.00 | 0.00 | 0.000 | (2.921)", "0.10 | 0.61 | 0.029 | (2.768)", "0.20 | 1.22 | 0.119 | 2.325", "0.30 | 1.82 | 0.267 | 1.843", "0.40 | 2.43 | 0.462 | 1.386", "0.50 | 3.04 | 0.683 | 0.982", "0.60 | 3.65 | 0.906 | 0.642", "0.70 | 4.26 | 1.109 | 0.370", "0.80 | 4.86 | 1.275 | 0.170", "0.90 | 5.47 | 1.403 | 0.044", "1.00 | 6.08 | (1.508) | 0.000", "1.18 | 7.17 | (1.742) | 0.158", "1.35 | 8.18 | (2.160) | 0.632", "1.50 | 9.11 | (2.878) | 1.452", "1.64 | 9.96 | (3.983) | 2.674"]}, "host_crystal": {"primitive_cell_Å": ["3.1839 0.0000 0.0000", "-1.5920 2.7574 0.0000", "0.0000 0.0000 5.1846"], "supercell_matrix": [[3, -1, 1], [-2, -3, 2], [1, -2, -2]], "nearest_image_Å": 12.6, "means_over_directions_in_r²SCAN": {"optical_permittivity": 5.43, "static_permittivity": 9.95, "mean_longitudinal_optical_phonon_meV": 91}, "masses_of_one_band_and_valley_in_HSE06": {"electron": {"density_of_states": 0.2, "harmonic_mean": 0.2}, "hole": {"density_of_states": 1.4, "harmonic_mean": 0.51}}}, "notes_on_the_results": {"notes_with_values_in_HSE06_unless_they_name_another_method": ["The search for starts, in HSE06 or r²SCAN, met a state well under its own lowest In_Ga–F_i(+1), at this charge or another, in which the host had rearranged further or another defect had formed. That state wasn't taken as a start.", "At the other charge's structure In_Ga–F_i(+1) has a lower electronic state than the one whose values are given: by 0.76 eV in HISS (net spin 0 μB) and 0.48 eV in r²SCAN (net spin 0 μB).", "In In_Ga–F_i(+1) the parts have moved apart.", "In_Ga–F_i(0) is never the lowest charge (a negative U), by at least 0.00 eV: +1 and -1 are equal at 0.56 eV from the valence band's edge.", "When the search's In_Ga–F_i(+1), which is 0.15 eV above the lowest, was given an electron, a carrier stayed spread over the cell as it relaxed.", "In HSE06 the carrier changes its orbital on the defect between the minima. The curves keep to one orbital, so barriers beyond that change are less sure.", "In HSE06, DD-r²SCAN, HISS and r²SCAN an atom moves by over 0.6 Å, so one straight vibration describes the change only roughly.", "In r²SCAN the level lies outside the gap, so one of the two charges would give up its carrier to a band.", "In r²SCAN the relaxation energy of In_Ga–F_i(+1) is from a calculated point that the curves leave out, where the carrier has partly spread. The extended curve passes above it, at 1.25 eV, since the spreading lowers that point and the extension can overshoot."]}, "run_times": ["HSE06 relaxation and search for lower electronic states in our DFT code, 4 runs (157 atoms): 25 to 32 s each on one H100.", "HSE06 in our DFT code: both charges' relaxations, the points of both curves, and the searches for lower electronic states (157 atoms): 310 s on one H100.", "HSE06 relaxation of the perfect supercell, and band edges in the primitive cell, in our DFT code (156 atoms): 16 s on one H200.", "DD-r²SCAN in our DFT code: both charges' relaxations, the points of both curves, and the searches for lower electronic states (157 atoms): 381 s on one H100.", "DD-r²SCAN relaxation of the perfect supercell, and band edges in the primitive cell, in our DFT code (156 atoms): 23 s on one H200.", "HISS in our DFT code: both charges' relaxations, the points of both curves, and the searches for lower electronic states (157 atoms): 359 s on one H100.", "HISS relaxation of the perfect supercell, and band edges in the primitive cell, in our DFT code (156 atoms): 27 s on one H200.", "r²SCAN in our DFT code: both charges' relaxations, the points of both curves, and the searches for lower electronic states (157 atoms): 1,200 s on 32 vCPUs (Intel Xeon 6975P-C).", "r²SCAN relaxation of the perfect supercell, and band edges in the primitive cell, in our DFT code (156 atoms): 24 s on 32 vCPUs (AMD EPYC)."]}